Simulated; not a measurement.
{"formula": "C10H12CdN4O4", "space_group": "P-1", "property": "Bader charges", "method": {"name": "r²SCAN+rVV10, with Bader's analysis of the density", "program": "our DFT code", "known_error": "In our tests on over 100 crystals, our DFT code's and VASP's mean charges of an element differed by 0.01 e in the median, and by about 0.3 e at most, in perchlorates, where our DFT code's match a calculation with all the electrons."}, "notes": ["Sites are numbered by element in the order of the structure's list, and are given only where an element's atoms differ by 0.05 e or more.", "A Bader charge is not an oxidation state: in a salt it's usually smaller, and in an alloy it also counts how the atoms share the space.", "Our own script averages the atoms' charges, and gives any maximum of the density on a bond between two like atoms of a non-metal or metalloid to those atoms.", "The remaining notes are on the crystal's structure and ground state.", "The gap in r²SCAN+rVV10 is typically 20 to 30% too narrow, by our tests."], "values": {"mean_charges_e": {"Cd": 1.39, "C": 0.52, "O": -1.28, "N": -0.82, "H": 0.15}, "charges_of_unlike_sites_e": {"C1": 0.01, "C2": 0.49, "C3": 0.44, "C4": 1.71, "C5": -0.05, "N1": -0.78, "N2": -0.87, "H1": 0.1, "H2": 0.06, "H3": 0.11, "H4": 0.56, "H5": 0.07, "H6": 0.01}, "mean_basin_volumes_Å3": {"Cd": 14.6, "C": 9.4, "O": 16.2, "N": 12.2, "H": 5.7}}, "structure": {"cell": {"a": 5.011, "b": 6.731, "c": 10.36, "alpha": 74.21, "beta": 84.81, "gamma": 68.72}, "sites": [["Cd", "1a", 0, 0, 0], ["C", "2i", 0.0427, 0.0159, 0.4304], ["C", "2i", 0.0324, 0.0615, 0.669], ["C", "2i", 0.2157, 0.133, 0.3636], ["C", "2i", 0.3647, 0.319, 0.9058], ["C", "2i", 0.456, 0.4723, 0.7907], ["O", "2i", 0.133, 0.2934, 0.8931], ["O", "2i", 0.4786, 0.7725, 0.9891], ["N", "2i", 0.0842, 0.0047, 0.2141], ["N", "2i", 0.2334, 0.1225, 0.2355], ["H", "2i", 0.1632, 0.1607, 0.6626], ["H", "2i", 0.3289, 0.6403, 0.7959], ["H", "2i", 0.3246, 0.2211, 0.3983], ["H", "2i", 0.3483, 0.1813, 0.1542], ["H", "2i", 0.3183, 0.5534, 0.2013], ["H", "2i", 0.5922, 0.5469, 0.3049]], "relaxed_in": "r²SCAN+rVV10", "starting_structure": "a measured one from the Crystallography Open Database"}, "ground_state": {"method": "r²SCAN+rVV10", "program": "our DFT code", "energy_above_hull_meV_per_atom": 179, "magnetic_order": "none"}, "notes_on_the_results": {"notes": ["The basins leave out 7% of the cell, where the density is under 0.001 electrons per bohr³.", "The remaining notes are on the crystal's structure and ground state.", "Its volume ends 7% smaller and its cell's b ends 7% shorter than in the measured structure from which it began. The calculation leaves out thermal and zero-point expansion."]}, "run_times": {"this_property": ["Our DFT code, r²SCAN+rVV10 single point with Bader charges (31 atoms, 144 k-points): 22 s on 16 vCPUs (AMD EPYC)."]}}